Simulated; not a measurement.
{"formula": "TiNi2Ir", "space_group": "P4/mmm", "property": "magnetocrystalline anisotropy and orbital moments", "method": {"name": "r²SCAN with spin–orbit coupling, in the projected form, by second variation, summed by tetrahedra, without the spins' canting", "program": "dft", "known_error": "On 20 ferromagnetic metals in our tests, given their measured structures and orders, it had the measured easy direction for 16 and the anisotropy constant within a factor of two for 10, but another order can reverse its sign. r²SCAN has no unique form for spins that can tilt. On 60 random magnets with small cells, in the DFT code but with smearing, older PAW data and coarser k-meshes, the spin–orbit part in its multicollinear form, which we trust less, differed from the projected form's by a median of 21%, and had the other sign for 6."}, "notes": ["With so heavy an element, second variation can be a third off a self-consistent result.", "The anisotropy is for 0 K, and includes the dipolar energy. We haven't tested the orbital moments against measurements."], "caution": "The crystal's structure or ground state is in some doubt; see the notes after the results.", "values": {"anisotropy_constant_MJ_per_m3": -1.07, "anisotropy_energy_meV_per_magnetic_atom": -0.17, "easy_plane_at_right_angles_to": "c", "direction_is_clear_of_the_k_point_error": true, "spin_magnetisation_T": 0.15, "orbital_moments_μB": {"spins along c": {"Ti": -0.004, "Ni": 0.029, "Ir": 0.023}, "spins along a": {"Ti": -0.002, "Ni": 0.016, "Ir": 0.028}}}, "structure": {"cell": {"a": 3.64, "c": 3.766}, "sites": [["Ti", "1a", 0, 0, 0], ["Ni", "2e", 0, 0.5, 0.5], ["Ir", "1c", 0.5, 0.5, 0]], "relaxed_in": "r²SCAN", "starting_structure": "a calculated one from the Alexandria database"}, "ground_state": {"method": "r²SCAN", "program": "dft", "energy_above_hull_meV_per_atom": 0, "magnetic_order": "ferromagnetic"}, "notes_on_the_results": {"notes": ["Spin–orbit coupling is added to the collinear state by second variation. In r²SCAN the spin moments within atomic spheres are Ti −0.11, Ni 0.38, Ir 0.13 μB.", "The spins lie in the plane at right angles to c. Along c they cost 0.167 meV per magnetic atom more, so K = −1.07 MJ/m³, to within about 0.06 from the k-points and how they are summed.", "In meV per magnetic atom, the energy along a less that along c is made of −0.158 from spin–orbit coupling in second variation with smearing, −0.008 from removing the smearing and −0.001 from the dipolar fields between the atoms (without a sample's shape). Half the change in each element's spin–orbit energy is Ti +0.006, Ni +0.039, Ir −0.171. That splits what two elements cause together equally between them, and would add up to the first part if second order were exact.", "Orbital moments are means over a site's atoms, projected on orthogonalised (Löwdin) atomic orbitals, in second variation, and positive where parallel to the atom's spin.", "The anisotropy field 2|K|/M would be 17.6 T, but no field, magnetic hardness or energy product is given as a value where μ₀M is under 0.2 T.", "The dipolar part is summed over the spin density of the run without spin–orbit coupling. It leaves out each atom's field on itself, taking an atom to be all the points that lie nearest to it.", "In its projected form, r²SCAN sees the spin density only along the direction that is being tested, so a tilt of the spins away from that direction has no exchange field. Symmetry lets the spins cant when they lie along some of these directions. The projected form leaves out the energy of that canting, which can exceed the whole anisotropy, and reverse its sign.", "The finest k-mesh has 18,522 points. The directions' energies are summed on it by tetrahedra, which have no smearing but converge more slowly with the k-mesh. The density, the spin and orbital moments and the elements' shares have a Gaussian smearing of 0.1 eV. The PAW data and the cutoff, of 627 eV, are the defaults of the DFT code.", "The remaining notes are on the crystal's structure and ground state.", "DFT often gives a metal weak moments that the real one lacks, so this one's may not be real."]}, "run_times": {"this_property": ["r²SCAN single point (4 atoms, 686 k-points, spin-polarised): 18 s on 4 vCPUs (Intel Xeon).", "NumPy and SciPy, dipolar sum over the spin density: 3 s on 4 vCPUs (Intel Xeon).", "r²SCAN single point with force-theorem magnetic anisotropy, continued from the converged state, 2 runs (4 atoms, 686 k-points, spin-polarised): 2.3 min (5,488-point k-mesh for the non-self-consistent bands) and 6.2 min (18,522-point k-mesh for the non-self-consistent bands) on 4 vCPUs (Intel Xeon).", "Together these used 35 vCPU-minutes."]}}